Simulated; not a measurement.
{"formula": "TlGeVTe3", "space_group": "P2_1/m", "property": "magnetic ground state among collinear orders", "method": {"name": "r²SCAN+rVV10", "program": "dft", "known_error": "On metals of V to Ni other than oxides and halides in our tests, it told rightly whether a magnet has a net moment or is an antiferromagnet in 82 of 96, made strong magnets' net moments 14% too large on average, and gave moments to 13 of 22 that have no magnetic order. Its competing phases and elements may have used any of our builds. Put on one zero, their energies agreed within 0.13 meV per atom in nine of ten, but about one magnetic run in fifty ended in another state."}, "notes": ["The moments are spins alone, and a site's is that within a sphere whose radius is about 0.4 of its atom's shortest bond.", "A label such as Te1 counts that element's sites, in the structure's order.", "The values with spin–orbit coupling rest on a further run, with no atom moved and the spins started along c. All the others leave it out.", "The polarisation is averaged over about 0.1 eV.", "Moments that are too large can reverse the polarisation's sign, as they do in iron.", "In our tests, without rVV10, r²SCAN made most magnetic metals' net moments too large, a few by over half. A weak moment can be several times too large, and even a large one may not be real."], "caution": "Some of these results are doubtful; see the notes after them.", "values": {"magnetic_order": "ferromagnetic", "kind_of_order_is_decided_in_this_method": false, "net_moment_μB_per_formula_unit": 2.0, "magnetisation_T": 0.13, "site_moments_μB": {"V": 2.07, "Te1": -0.07, "Te2": -0.15, "Te3": -0.05}, "with_spin_orbit": {"sizes_of_spin_moments_μB": {"V": 2.08}, "net_spin_moment_μB_per_formula_unit": 2.04}, "without_it_on_the_same_k_points": {"sizes_of_spin_moments_μB": {"V": 2.07}, "net_spin_moment_μB_per_formula_unit": 2.0}, "list_of_orders": [{"order": "parallel spins", "energy_meV_per_magnetic_atom": 0}, {"order": "spins opposed in none of the V–V pairs at 3.45 Å, all at 8.46 Å and none at 8.66 Å", "energy_meV_per_magnetic_atom": 2.0}, {"order": "spins opposed in none of the V–V pairs at 3.45 Å, all at 8.46 Å and all at 8.66 Å", "energy_meV_per_magnetic_atom": 2.2}, {"order": "spins opposed in none of the V–V pairs at 3.45 Å, none at 8.46 Å and all at 8.66 Å", "energy_meV_per_magnetic_atom": 3.0}, {"order": "spins opposed in all of the V–V pairs at 3.45 Å, all at 8.46 Å and none at 8.66 Å", "energy_meV_per_magnetic_atom": 162}]}, "structure": {"cell": {"a": 8.649, "b": 4.021, "c": 10.842, "beta": 110.98}, "sites": [["Tl", "2e", 0.2077, 0.25, 0.287], ["Ge", "2e", 0.1209, 0.25, 0.5509], ["V", "2e", 0.6094, 0.25, 0.1313], ["Te", "2e", 0.1439, 0.25, 0.8016], ["Te", "2e", 0.6194, 0.25, 0.8899], ["Te", "2e", 0.6465, 0.25, 0.4092]], "relaxed_in": "r²SCAN+rVV10", "starting_structure": "a calculated one from the Open Quantum Materials Database"}, "ground_state": {"method": "r²SCAN+rVV10", "program": "dft", "energy_above_hull_meV_per_atom": 59}, "notes_on_the_results": {"notes": ["By their coarse meshes of k-points, the list's energies can be several meV off.", "The magnetic order is undecided, since the lowest states are too close to rank with confidence. One of them has opposed spins and no net moment, and the values are for another.", "This is the lowest state found from 12 collinear starts. The list's distances and energies, per V, are from rougher runs with fewer k-points, on the structure relaxed from parallel spins. With the two compared states relaxed and with the full k-points, the best other state lies 2.0 meV per V higher. The list leaves out further states, from +53 up.", "The minority spin has a gap of 0.71 eV, with the Fermi level within 0.05 eV of its lower edge.", "The ground state's bands, in r²SCAN+rVV10, touch or overlap only slightly, and that functional can close a real gap.", "Spin–orbit coupling takes the ground state's density of states at the Fermi level from 0.11 to 0.16 per eV per atom."]}}